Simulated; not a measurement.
{"formula": "La6PtO12", "space_group": "R-3", "property": "dielectric response", "method": {"name": "PBEsol+U (U = 2.5 eV on Pt) perturbation theory, at 0 K", "program": "dft", "known_error": "In our tests of PBEsol on magnetic insulators, nearly all with a U, the electronic permittivity was typically 17% above the measured one (17 crystals, whose mean errors ran from 5 to 40%), and the static one typically 15% off, mostly too high, and at worst by about 43% (19, many measured at room temperature), but no tested crystal had a moment on a 4d or 5d metal."}, "notes": ["The values leave out spin–orbit coupling.", "The remaining notes are on the crystal's structure and ground state.", "The ground state's two gaps alone don't show whether spin–orbit coupling has inverted the bands.", "The magnetic orders were compared without spin–orbit coupling, which is strong on Pt, and can change which is lowest.", "r²SCAN can choose the wrong magnetic order, or give one to a crystal that really has none."], "caution": "The crystal's structure or ground state is in some doubt; see the notes after the results.", "structure": {"cell": {"a": 10.319, "c": 9.938}, "sites": [["La", "18f", 0.0478, 0.2557, 0.6488], ["Pt", "3a", 0, 0, 0], ["O", "18f", 0.0377, 0.2279, 0.405], ["O", "18f", 0.0432, 0.1802, 0.894]], "relaxed_in": "r²SCAN", "starting_structure": "a calculated one from the Alexandria database"}, "values": {"static_permittivity": null, "electronic_permittivity": null, "ionic_permittivity": null, "refractive_index": null, "principal_refractive_indices": null, "birefringence": null, "reflectance_below_the_gap": null, "electronic_polarisability_Å3_per_formula_unit": null, "static_permittivity_tensor": null, "electronic_permittivity_tensor": null, "born_charges_e": null, "infrared_active_frequencies_cm-1": null, "permittivity_that_each_adds": null, "other_optical_frequencies_cm-1": null, "highest_polar_longitudinal_frequency_cm-1": null}, "ground_state": {"method": "r²SCAN", "program": "dft", "energy_above_hull_meV_per_atom": 51, "magnetic_order": "ferromagnetic"}, "notes_on_the_results": {"notes": ["No permittivity is given. In r²SCAN the gap is under 0.3 eV, so the crystal was relaxed again in PBEsol+U, with a U of 2.5 eV on Pt. These results are for that crystal, and the structure that is given is the one from which it began. The new cell is 2.6% smaller, and its gap on the k-mesh is 0.01 eV. In PBEsol+U the crystal has no gap, so it screens a steady field completely.", "The remaining notes are on the crystal's structure and ground state.", "A distortion to a lower symmetry strains the crystal by up to 0.5% and shifts atoms by up to 0.06 Å, which is averaged out in the structure that is given.", "Without a U, the gap in r²SCAN of a compound with moments on an open d shell can be several times too narrow.", "By the formula's charges, its Pt has four 5d electrons, and in an octahedron spin–orbit coupling usually leaves such an ion with no moment (J = 0). So the real crystal may well have no moments on Pt, and no order of them. In our tests K₂OsBr₆ and Ba₂YIrO₆ kept their moments even with the coupling, though both are really non-magnetic (Warzanowski et al., doi:10.1103/PhysRevB.108.125120, 2023; and Hammerath et al., arXiv:1707.06027, 2017)."]}, "run_times": {"this_property": ["PBEsol+U single point, 12 runs (19 atoms, spin-polarised): from 18 s (3×3×3 k-mesh, light settings) to 36 s (36 k-points) on 4 vCPUs (AMD EPYC), summing to 5.1 min.", "PBEsol+U search for the lowest filling of the orbitals, 2 runs (19 atoms, 12 k-points, spin-polarised, light settings): 16 to 73 s each on 4 vCPUs (AMD EPYC).", "PBEsol+U relaxation, 2 runs (19 atoms, spin-polarised): 64 s (360 k-points, 2 steps) and 94 s (144 k-points, 8 steps) on 16 vCPUs.", "PBEsol+U single point with band energies, 3 runs (19 atoms, 360 k-points, spin-polarised): from 56 s (bands at 15 k-points) to 2.7 min (bands at 457 k-points) on 16 vCPUs, summing to 4.8 min.", "Together these used 2.4 vCPU-hours."]}}